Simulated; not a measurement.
{"formula": "Ta7Co6", "space_group": "R-3m", "property": "Bader charges", "method": {"name": "r²SCAN, with Bader's analysis of the density", "program": "our DFT code", "known_error": "In our tests on over 100 crystals, our DFT code's and VASP's mean charges of an element differed by 0.01 e in the median, and by about 0.3 e at most, in perchlorates, where our DFT code's match a calculation with all the electrons."}, "notes": ["Sites are numbered by element in the order of the structure's list, and are given only where an element's atoms differ by 0.05 e or more.", "A Bader charge is not an oxidation state: in a salt it's usually smaller, and in an alloy it also counts how the atoms share the space.", "Our own script averages the atoms' charges, and gives any maximum of the density on a bond between two like atoms of a non-metal or metalloid to those atoms.", "Electrons between the atoms, as in an electride, count as an atom's unless the density has a maximum there.", "The values leave out spin–orbit coupling.", "The remaining notes are on the crystal's structure and ground state.", "r²SCAN puts the magnetic metals Cr, Fe and Co too low in energy beside many of their compounds, so one that has been made can seem unstable, most of all where that element is among its competing phases."], "caution": "The crystal's structure or ground state is in some doubt; see the notes after the results.", "structure": {"cell": {"a": 4.94, "c": 26.122}, "sites": [["Ta", "3a", 0, 0, 0], ["Ta", "6c", 0, 0, 0.1658], ["Ta", "6c", 0, 0, 0.346], ["Ta", "6c", 0, 0, 0.4501], ["Co", "18h", 0.1627, 0.8373, 0.7449]], "relaxed_in": "r²SCAN", "starting_structure": "a calculated one from the Materials Project"}, "values": {"mean_charges_e": {"Ta": 0.67, "Co": -0.78}, "charges_of_unlike_sites_e": {"Ta1": 0.46, "Ta2": 0.73, "Ta3": 0.72, "Ta4": 0.66}, "mean_basin_volumes_Å3": {"Ta": 15.1, "Co": 13.0}}, "ground_state": {"method": "r²SCAN", "program": "our DFT code", "energy_above_hull_meV_per_atom": 51, "magnetic_order": "ferrimagnetic", "kind_of_order_is_decided_in_this_method": false}, "notes_on_the_results": {"notes": ["The remaining notes are on the crystal's structure and ground state.", "The magnetic order is undecided, since the lowest states are too close to rank with confidence. DFT often gives a metal weak moments that the real one lacks, so this one's may not be real.", "In its magnetic order, a distortion strains the crystal by up to 0.6%, which is averaged out in the structure that is given."]}, "run_times": {"this_property": ["Our DFT code, r²SCAN single point with Bader charges (13 atoms, 500 k-points, spin-polarised): 3.2 min on 16 vCPUs (Intel Xeon)."]}}